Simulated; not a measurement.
{"formula": "InSb", "space_group": "P6_3mc", "property": "point defect", "of": {"defect": "interstitial In"}, "method": {"name": "HSE06 supercell at one k-point, with the atoms held where r²SCAN+rVV10 left them after a search in PBEsol, and corrected for its size", "program": "VASP 6.6.1, with our DFT code for the band gap and the permittivities, and pydefect 0.10.1 for the correction", "known_error": "This sort of defect wasn't checked systematically, but donors' levels deeper than 0.1 eV were 0.3 eV from measured ones on average, and anion vacancies' 0.5 eV."}, "notes": ["A shallow level's depth isn't the hybrid's own, since the model takes its mass and permittivity from the study in r²SCAN.", "The remaining notes are on the crystal's structure and ground state.", "A real form can lie above another if it is made at high pressure or temperature. DFT can also misrank two forms, as r²SCAN puts rutile above anatase, and hcp Co above bcc.", "With spin–orbit coupling a gap in r²SCAN+rVV10 is usually too narrow, so it needn't be nearer the real one than the gap without."], "caution": "Some of these results are doubtful; see the notes after them.", "values": {"host_band_gap_eV": 0.37, "stable_charges": [1, 0], "further_charges_may_be_stable": true, "transition_levels": [{"charges": "+1/0", "above_valence_band_eV": 0.37, "below_conduction_band_eV": 0.0, "kind": "shallow donor"}]}, "structure": {"cell": {"a": 4.597, "c": 7.575}, "sites": [["In", "2b", "1/3", "2/3", 0], ["Sb", "2b", "1/3", "2/3", 0.3737]], "relaxed_in": "r²SCAN+rVV10", "starting_structure": "a calculated one from the Materials Project"}, "ground_state": {"method": "r²SCAN+rVV10", "program": "our DFT code", "energy_above_hull_meV_per_atom": 9, "magnetic_order": "none"}, "notes_on_the_results": {"notes": ["Charges from +3 to +1 were calculated, in a supercell of 48 atoms whose images lie 11.9 Å apart. There, at one mean-value k-point, away from Γ, VASP relaxed ten defect structures with PBEsol, and then, with r²SCAN+rVV10, the best at each charge that the defect held. A relaxation stops, often at its first step in the second functional, once it is predicted to gain under 4 meV more in the first or 8 meV in the second, and that gain is counted. One that runs out of steps may have up to 50 meV left. The size correction (after Kumagai and Oba) uses a static permittivity of 14.0 to 15.3 by axis, from our DFT code's perturbation theory with r²SCAN. That functional gives this crystal a direct gap of only 0.14 eV, so the permittivity is a rough one, from a coarse k-mesh that avoids the points of high symmetry.", "VASP then ran HSE06 on one of the defect's structures and on the perfect cell, with the atoms held. Those are the states that were stable in r²SCAN or might become so, and the hybrid hasn't tested any other charge. The valence-band top is the perfect cell's highest level, moved by r²SCAN's step from its k-point to the true top, and the gap of 0.4 eV is HSE06's by our DFT code. Spin–orbit coupling is left out, and may narrow that gap by up to a few tenths of an eV.", "As the Fermi level rises through the gap, the defect's charge goes from +1 to 0. (+1/0) is shallow: no supercell had that charge, and a hydrogen-like model with a calculated band mass of 0.047 free-electron masses binds it by under 0.01 eV. No negative state was found to be stable in the gap.", "Counting from the valence-band top, the study from r²SCAN+rVV10's energies, in the same gap, has (+1/0) shallow, under 0.01 eV from the conduction-band bottom by a hydrogen-like model.", "At a charge of +1, it has 6 Sb at 3.10 to 3.45 Å and 6 In at 3.16 to 3.69 Å.", "No run was made at a charge of 0, so a deeper state there isn't ruled out. No run was made at a negative charge, since the search stops where PBEsol shows no level of the defect's own for more electrons, so such a state isn't ruled out.", "With so narrow a gap in r²SCAN the bands are far from parabolic, so the band mass is rough, and so is a shallow level's depth. Only the nearest neighbours are listed, so longer bonds may be left out.", "The remaining notes are on the crystal's structure and ground state.", "The crystal lies 9 meV per atom above another structure of this formula, a measured one (COD 9008853) in space group F-43m.", "In r²SCAN+rVV10, a gap as narrow as this crystal's is often half the real one, or less."]}, "run_times": {"this_property": ["Our DFT code, r²SCAN single point, 2 runs (4 atoms): 12 s (75 k-points) and 14 s (320 k-points) on 4 vCPUs (Intel Xeon).", "Our DFT code, r²SCAN single point with band energies, 3 runs (4 atoms, 196 k-points): from 5 s (bands at 4 k-points) to 25 s (bands at 90 k-points) on 4 vCPUs, summing to 43 s.", "Our DFT code, HSE06 single point (4 atoms, 144 k-points): 15 s on 16 vCPUs (AMD EPYC).", "Our DFT code, HSE06 single point with band energies, 2 runs (4 atoms, 144 k-points, bands at 3 k-points): 29 to 39 s each on 16 vCPUs.", "Our DFT code, r²SCAN DFPT permittivity and Born charges with their ground state (4 atoms, 75 k-points): 98 s on 4 vCPUs (AMD EPYC).", "Our DFT code, r²SCAN DFPT Γ-point phonons with their ground state (4 atoms, 75 k-points): 3.7 min on 4 vCPUs (AMD EPYC).", "pydefect, finite-size charge corrections, 13 runs: 2 to 3 s each on 4 vCPUs, summing to 29 s.", "Its runs, timed or not, include those on the perfect crystal, and the semilocal search for the defect's structures."]}}